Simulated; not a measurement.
{"formula": "CaMnN3", "space_group": "Cmcm", "property": "altermagnetism and spin splitting", "method": {"name": "r²SCAN", "program": "dft", "known_error": "Its classing of a given order agreed with a second analysis for all 137 antiferromagnets in our tests, so it is as sure as the calculated order and structure."}, "notes": ["In the calculated order, spins are opposed in all of the Mn–Mn pairs at 3.52 Å and in none at 4.00 Å. The real crystal's pattern can be another.", "The remaining notes are on the crystal's structure and ground state.", "r²SCAN can give a metal moments that are too large, or that the real one lacks, and can choose the wrong order."], "caution": "The crystal's structure or ground state is in some doubt; see the notes after the results.", "values": {"is_altermagnet": false, "largest_spin_moment_within_a_sphere_μB": 1.54}, "structure": {"cell": {"a": 3.996, "b": 11.391, "c": 5.539}, "sites": [["Ca", "4c", 0, 0.3782, 0.25], ["Mn", "4c", 0, 0.0954, 0.25], ["N", "4a", 0, 0, 0], ["N", "8g", 0.1565, 0.6992, 0.25]], "relaxed_in": "r²SCAN", "starting_structure": "a calculated one from the Alexandria database"}, "ground_state": {"method": "r²SCAN", "program": "dft", "energy_above_hull_meV_per_atom": 159, "magnetic_order": "antiferromagnetic"}, "notes_on_the_results": {"notes": ["It isn't an altermagnet, since an inversion takes one spin's atoms to the other's, which makes the two spins' bands the same at every k-point. None of the orders that were searched is one.", "The remaining notes are on the crystal's structure and ground state.", "Without a U, r²SCAN may turn an insulating nitride with moments into a metal: in our tests HSE06 opened a gap of over 0.3 eV in 12 of 40 such metals."]}}